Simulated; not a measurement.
{"formula": "Na5NiO2(CO3)", "space_group": "Pmm2", "property": "effective masses", "method": {"name": "r²SCAN+U without spin–orbit coupling or phonons, as the bare bands' conductivity masses, averaged over each edge's carriers at 300 K", "program": "The DFT code and BoltzTraP2 26.3.1"}, "notes": ["A carrier's mass is the harmonic mean over directions.", "The distance to the next band is the least at one k-point, among the states within 0.1 eV of the edge.", "The moments are held in their order, which a real crystal may have lost at 300 K. Another order, even of nearly the same energy, can halve or double a heavy mass.", "Values are capped at 50 mₑ. A heavier mass is only rough, and the interpolation's noise can make it far too light.", "These masses can depend strongly on the U, and with the same U two codes differed by a quarter in one of our tests. Real carriers in such a crystal may hop as small polarons, which are left out.", "The remaining notes are on the crystal's structure and ground state.", "In our tests on oxides, the gap in r²SCAN with a U missed measured ones by 0.5 eV on average, and was about as often too wide as too narrow.", "r²SCAN+U can choose the wrong magnetic order, or give one to a crystal that really has none."], "caution": "Some of these results are doubtful; see the notes after them.", "values": {"electron_mass_mₑ": 0.8, "electron_masses_by_direction_mₑ": {"along b": 0.61, "along a": 0.84, "along c": 1.1}, "electron_density_of_states_mass_mₑ": 0.8, "effective_density_of_conduction_states_at_300_K_per_cm3": 1.8e+19, "distance_to_the_next_conduction_band_of_its_spin_eV": 0.68, "hole_mass_mₑ": "over 50", "hole_masses_by_direction_mₑ": {"along b": 33, "along c": "over 50", "along a": "over 50"}, "hole_density_of_states_mass_mₑ": 19, "effective_density_of_valence_states_at_300_K_per_cm3": 2e+21, "distance_to_the_next_valence_band_of_its_spin_eV": 0.46}, "structure": {"cell": {"a": 4.409, "b": 8.365, "c": 4.799}, "sites": [["Na", "1a", 0, 0, 0], ["Na", "2g", 0, 0.2795, 0.4579], ["Na", "2h", 0.5, 0.2538, 0.9654], ["Ni", "1b", 0, 0.5, 0.9557], ["C", "1c", 0.5, 0, 0.5344], ["O", "1c", 0.5, 0, 0.8028], ["O", "2g", 0, 0.288, 0.9553], ["O", "2h", 0.5, 0.1348, 0.4029]], "relaxed_in": "r²SCAN+U (U = 2.4 eV on Ni)", "starting_structure": "a calculated one from the Materials Project"}, "ground_state": {"method": "r²SCAN+U", "program": "dft", "energy_above_hull_meV_per_atom": 53, "magnetic_order": "antiferromagnetic"}, "notes_on_the_results": {"notes": ["Holes: 33.2 mₑ along b, 81 along c and 170 along a, with a harmonic mean of 62. Their density-of-states mass, with all bands and valleys, is 18.7 mₑ. At the edge's own wavevector, the next band of its spin lies 0.46 eV lower. Among the states within 0.1 eV of the edge, that vertical distance is no smaller.", "HSE06 puts a band edge in another valley, so the masses may differ from these.", "The magnetic cell is twice as large as the crystal's primitive cell. That folds the bands, so the next band can be the same one, brought from another wavevector.", "The remaining notes are on the crystal's structure and ground state.", "The lowest calculated mixture of competing phases rests on the fitted energy of Ni, with which that metal's compounds are usually off by 0.1 eV for each of its atoms, and seldom by over 0.3. Alloys and other metal-rich compounds of Ni are left out in r²SCAN+U, and one of them might lower the mixture."], "on_the_method": {"known_error": "We have no test on magnets or on bands as narrow as its holes', whose masses depend strongly on the functional and the U, and whose real carriers often hop as small polarons."}}, "run_times": {"this_property": ["r²SCAN+U single point with band energies, 5 runs (24 atoms, 108 k-points, spin-polarised): from 38 s (bands at 36 k-points) to 3.1 min (bands at 320 k-points) on 16 vCPUs (Intel Xeon), summing to 8.3 min.", "BoltzTraP2, band interpolation and Boltzmann transport (24 atoms, 8 bands, 284 irreducible k-points): 6 s on 4 vCPUs (AMD EPYC).", "Together these used 2.2 vCPU-hours."]}}